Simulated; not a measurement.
{"formula": "KBBr3", "space_group": "P2_1/c", "property": "Bader charges", "method": {"name": "r²SCAN+rVV10, with Bader's analysis of the density", "program": "our DFT code", "known_error": "In our tests on over 100 crystals, our DFT code's and VASP's mean charges of an element differed by 0.01 e in the median, and by about 0.3 e at most, in perchlorates, where our DFT code's match a calculation with all the electrons."}, "notes": ["A Bader charge is not an oxidation state: in a salt it's usually smaller, and in an alloy it also counts how the atoms share the space.", "Our own script averages the atoms' charges, and gives any maximum of the density on a bond between two like atoms of a non-metal or metalloid to those atoms.", "The remaining notes are on the crystal's structure and ground state.", "The gap of a halide in r²SCAN+rVV10 is typically 25 to 35% too narrow, by our tests."], "values": {"mean_charges_e": {"K": 0.86, "B": 1.05, "Br": -0.63}, "mean_basin_volumes_Å3": {"K": 21.5, "B": 5.7, "Br": 36.4}}, "structure": {"cell": {"a": 6.97, "b": 7.538, "c": 12.428, "beta": 123.22}, "sites": [["K", "4e", 0.2165, 0.0796, 0.2521], ["B", "4e", 0.0756, 0.5898, 0.0448], ["Br", "4e", 0.1407, 0.213, 0.9662], ["Br", "4e", 0.2694, 0.7, 0.9827], ["Br", "4e", 0.295, 0.5268, 0.2366]], "relaxed_in": "r²SCAN+rVV10", "starting_structure": "a calculated one from the Alexandria database"}, "ground_state": {"method": "r²SCAN+rVV10", "program": "our DFT code", "energy_above_hull_meV_per_atom": 20, "magnetic_order": "none"}, "run_times": {"this_property": ["Our DFT code, r²SCAN+rVV10 single point with Bader charges (20 atoms, 72 k-points): 21 s on 16 vCPUs (Intel Xeon)."]}}